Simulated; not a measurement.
{"formula": "Na5TcO6", "space_group": "C2/m", "property": "band gap", "method": {"name": "HSE06, without phonons or spin–orbit coupling, but for the values that name the coupling", "program": "dft", "known_error": "In our tests on 25 oxides of early transition metals to which it gave 2 to 4 eV, HSE06 missed the measured gap, mostly an edge of absorption, by 0.4 eV on average, and was usually too wide."}, "notes": ["Coordinates of k are in the reciprocal axes of the conventional cell."], "values": {"band_gap_eV": 2.75, "gap_type": "direct", "valence_top_at": "zone-boundary point k = (0.5, 0.5, −0.5)", "conduction_bottom_at": "zone-boundary point k = (0.5, 0.5, −0.5)", "least_direct_gap_eV": 2.75, "band_gap_with_spin_orbit_eV": 2.74}, "structure": {"cell": {"a": 5.623, "b": 9.654, "c": 5.55, "beta": 110.57}, "sites": [["Na", "2a", 0, 0, 0], ["Na", "4g", 0, 0.3273, 0], ["Na", "4h", 0, 0.1666, 0.5], ["Tc", "2d", 0, 0.5, 0.5], ["O", "4i", 0.2966, 0, 0.7049], ["O", "8j", 0.2095, 0.361, 0.714]], "relaxed_in": "r²SCAN", "starting_structure": "a calculated one from the Alexandria database"}, "ground_state": {"method": "r²SCAN", "program": "dft", "energy_above_hull_meV_per_atom": 0, "band_gap_eV": 1.82, "magnetic_order": "none"}, "notes_on_the_results": {"notes": ["The gap with spin–orbit coupling is HSE06's, less the 0.01 eV that the coupling takes from the gap in r²SCAN on this structure."]}, "run_times": {"this_property": ["HSE06 single point with band energies (12 atoms, 4×4×4 k-mesh, bands at 2 k-points): 27 s on 16 vCPUs (Intel Xeon).", "r²SCAN+SOC single point with band energies (12 atoms, 4×4×4 k-mesh, with a search for the band edges over many further k-points): 10 s on 16 vCPUs (Intel Xeon).", "Together these used 9.9 vCPU-minutes.", "Of these, the runs added for a study of the band edges with spin–orbit coupling (methods run: r²SCAN+SOC) used 2.7 vCPU-minutes.", "A calculation may also rest on runs that weren't added for it."]}}